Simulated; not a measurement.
{"formula": "Mg2TaPt9", "space_group": "P4/mmm", "property": "relaxed structure and formation energy", "method": {"name": "r²SCAN", "program": "our DFT code", "known_error": "On alloys and other crystals with few anions or none in our tests, it missed measured formation enthalpies by 0.05 eV per atom and volumes by 1.5% on average. Its competing phases and elements may have used any of our builds. Put on one zero, their energies agreed within 0.13 meV per atom in nine of ten, but about one magnetic run in fifty ended in another state."}, "notes": ["A learned potential took the relaxation's first steps, and DFT finished it. No distortion of lower symmetry was looked for, except any that an order of spins or orbitals brings, so the crystal may be unstable against one.", "The values with spin–orbit coupling rest on a further run, with no atom moved. All the others leave it out. In our tests on six compounds, our DFT code and VASP differed by 0.01 eV per atom on average in the coupling's effect on the formation energy.", "The hull is built from a list of measured and predicted phases of these elements, in the same method. Most of those were relaxed by a learned potential and then loosely by DFT, which in a few left the potential's cell as it was.", "In our tests the cohesive energies of 22 transition metals missed by 0.4 eV per atom on average, and a compound carries its elements' errors in proportion.", "The states at the Fermi level are averaged over about 0.1 eV.", "A label such as Pt1 counts that element's sites, in the structure's order.", "The formation energy is relative to hcp Mg, bcc Ta and fcc Pt.", "Our list of phases has no other structure of this formula, so none was compared."], "structure": {"cell": {"a": 3.944, "c": 11.799}, "sites": [["Mg", "2g", 0, 0, 0.338], ["Ta", "1a", 0, 0, 0], ["Pt", "1c", 0.5, 0.5, 0], ["Pt", "2e", 0, 0.5, 0.5], ["Pt", "2h", 0.5, 0.5, 0.333], ["Pt", "4i", 0, 0.5, 0.1642]], "relaxed_in": "r²SCAN", "before_relaxation": {"source": "a calculated one from the Alexandria database", "space_group": "P4/mmm", "cell": {"a": 3.975, "c": 11.895}, "sites": [["Mg", "2g", 0, 0, 0.3374], ["Ta", "1a", 0, 0, 0], ["Pt", "1c", 0.5, 0.5, 0], ["Pt", "2e", 0, 0.5, 0.5], ["Pt", "2h", 0.5, 0.5, 0.3328], ["Pt", "4i", 0, 0.5, 0.1641]]}}, "values": {"formation_energy_eV_per_atom": -0.714, "energy_above_hull_meV_per_atom": 6, "cohesive_energy_eV_per_atom": 5.92, "band_gap_eV": 0.0, "states_at_fermi_level_per_eV_per_atom": 0.73, "unenhanced_sommerfeld_coefficient_mJ_per_K2_per_mol_of_atoms": 1.72, "density_g_per_cm3": 17.96, "volume_Å3_per_atom": 15.29, "magnetic_order": "none", "formation_energy_with_spin_orbit_eV_per_atom": -0.689, "band_gap_with_spin_orbit_eV": 0.0, "states_at_fermi_level_with_spin_orbit_per_eV_per_atom": 0.71, "dimensions_of_bonding": 3, "is_polar": false, "nearest_neighbours_Å": {"Mg–Pt": 2.75, "Pt–Pt": 2.76, "Ta–Pt": 2.76}, "neighbours": {"Mg": "12 Pt (4 at 2.75, 4 at 2.79 and 4 at 2.84 Å) [cuboctahedron]", "Ta": "12 Pt (8 at 2.76 and 4 at 2.79 Å) [cuboctahedron]", "Pt1": "8 Pt at 2.76 Å and 4 Ta at 2.79 Å [cuboctahedron]", "Pt2": "4 Mg at 2.75 Å and 8 Pt at 2.79 Å [cuboctahedron]", "Pt3": "8 Pt (4 at 2.79 and 4 at 2.80 Å) and 4 Mg at 2.79 Å [cuboctahedron]", "Pt4": "2 Ta at 2.76 Å, 8 Pt (2 at 2.76, 4 at 2.79 and 2 at 2.80 Å) and 2 Mg at 2.84 Å [cuboctahedron]"}, "shortest_distances_of_other_pairs_Å": {"Mg–Mg": 3.82, "Ta–Ta": 3.94, "Mg–Ta": 3.99}, "lowest_mixture_of_other_formulas": [{"formula": "MgTaPt6", "space_group": "P4/mmm", "share_of_atoms": 0.667, "formation_energy_eV_per_atom": -0.767, "structure_is_from": "Alexandria"}, {"formula": "MgPt3", "space_group": "Pm-3m", "share_of_atoms": 0.333, "formation_energy_eV_per_atom": -0.625, "structure_is_from": "the Materials Project"}], "energy_above_that_mixture_meV_per_atom": 6}, "notes_on_the_results": {"notes": ["The relaxed crystal is itself among the listed phases, one from Alexandria.", "No lower state came from starting with parallel or opposed spins."]}, "run_times": {"relaxation_and_ground_state": ["The learned potential PET-MAD, first guess at the structure, which DFT may not use (12 atoms): 10 s on 4 vCPUs (AMD EPYC).", "Our DFT code, r²SCAN single point, 13 runs: from 7 s (12 atoms, 243 k-points, light settings) to 2.3 min (24 atoms, 98 k-points, spin-polarised, light settings) on 4 vCPUs, summing to 8.5 min.", "Our DFT code, r²SCAN relaxation (12 atoms, 196 k-points, 6 steps): 17 s on 4 vCPUs (AMD EPYC 9R45).", "Our DFT code, r²SCAN single point with band energies (12 atoms, 256 k-points, bands at 126 k-points): 40 s on 4 vCPUs (AMD EPYC 7R32).", "Our DFT code, r²SCAN single point with density of states (12 atoms, 128 k-points, 1,024-point k-mesh for the density of states): 22 s on 4 vCPUs (Intel Xeon 6975P-C).", "Our DFT code, r²SCAN+SOC single point with density of states (12 atoms, 128 k-points, 1,024-point k-mesh for the density of states): 2.5 min on 4 vCPUs (Intel Xeon Platinum 8223CL).", "Together these used 50 vCPU-minutes."]}}